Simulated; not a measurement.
{"formula": "InAlO3", "space_group": "P6_3/mmc", "property": "point defect", "of": {"defect": "Al on In's site"}, "method": {"name": "HSE06 supercell at one k-point, with the atoms held where r²SCAN left them after a search in PBEsol, and corrected for its size", "program": "VASP 6.6.1, with our DFT code for the band gap and the permittivities, and pydefect 0.10.1 for the correction", "known_error": "This sort of defect wasn't checked systematically, but donors' levels deeper than 0.1 eV were 0.3 eV from measured ones on average, and anion vacancies' 0.5 eV."}, "notes": ["Charges from +2 to −2 were calculated, in a supercell of 90 atoms whose images lie 9.8 Å apart. There, at one mean-value k-point, away from Γ, VASP relaxed 15 defect structures with PBEsol, and then, with r²SCAN, the best at each charge that the defect held. A relaxation stops, often at its first step in the second functional, once it is predicted to gain under 4 meV more in the first or 8 meV in the second, and that gain is counted. One that runs out of steps may have up to 50 meV left. The size correction (after Kumagai and Oba) uses a static permittivity of 8.9 to 11.7 by axis.", "An electron that might trap itself beside it wasn't sought.", "The remaining notes are on the crystal's structure and ground state.", "The gap in r²SCAN is typically 20 to 30% too narrow, by our tests."], "caution": "Some of these results are doubtful; see the notes after them.", "structure": {"cell": {"a": 3.251, "c": 11.871}, "sites": [["In", "2a", 0, 0, 0], ["Al", "2c", "1/3", "2/3", 0.25], ["O", "2b", 0, 0, 0.25], ["O", "4f", "1/3", "2/3", 0.0917]], "relaxed_in": "r²SCAN", "starting_structure": "a calculated one from the Materials Project"}, "values": {"stable_charges": null, "transition_levels": null}, "ground_state": {"method": "r²SCAN", "program": "our DFT code", "energy_above_hull_meV_per_atom": 32, "magnetic_order": "none"}, "notes_on_the_results": {"notes": ["VASP then ran HSE06 on two of the defect's structures and on the perfect cell, with the atoms held. Those are the states that were stable in r²SCAN or might become so, and the hybrid hasn't tested any other charge. The valence-band top is the perfect cell's highest level, moved by r²SCAN's step from its k-point to the true top, and the gap of 4.1 eV is HSE06's by our DFT code.", "Its levels in HSE06 aren't settled, since the study in r²SCAN, with self-interaction taken out, traps a hole on it, and the hybrid binds it less than that study does, and by under 0.6 eV if at all, on a structure from that study.", "Counting from the valence-band top, the study from r²SCAN's energies, in the same gap, has (+1/0) at 0.68 eV. That study's energy at a charge of +1 isn't plain r²SCAN's, whose self-interaction tends to spread a carrier. The trapped hole's energy is taken from its orbital, as calculated in the same structure without that carrier. Not all of that study's levels are settled.", "These further numbers aren't settled. By HSE06's own states, at +1 and 0, (+1/0) lies 0.16 eV above the valence-band top.", "The remaining notes are on the crystal's structure and ground state.", "An estimate puts this formula's other structure higher. It rests on a stored DFT result in our DFT code's r²SCAN+rVV10, shifted by a fit to the scale of our DFT code's r²SCAN. Only the shift depends on a structure that a learned potential relaxed."]}, "run_times": {"this_property": ["Our DFT code, r²SCAN single point (10 atoms, 98 k-points): 3 s on 4 vCPUs (AMD EPYC 9R45).", "Our DFT code, HSE06 single point with band energies (10 atoms, 72 k-points, bands at 1 k-point): 7 s on 16 vCPUs (AMD EPYC).", "Our DFT code, r²SCAN single point with band energies (10 atoms, 243 k-points, bands at 4 k-points): 6 s on 4 vCPUs (AMD EPYC 7R13).", "Our DFT code, r²SCAN DFPT Γ-point phonons, permittivity and Born charges with their ground state (10 atoms, 98 k-points, further k-points of its own for the field's response): 20 s on 4 vCPUs (AMD EPYC 9R45).", "pydefect, finite-size charge corrections, 18 runs: 2 to 7 s each on 4 vCPUs, summing to 48 s.", "Its runs, timed or not, include those on the perfect crystal, and the semilocal search for the defect's structures."]}}